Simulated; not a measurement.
{"formula": "YFeRuSi2", "space_group": "I-4m2", "property": "plasma frequency and Fermi velocity", "method": {"name": "r²SCAN", "program": "The DFT code and BoltzTraP2 26.3.1", "known_error": "In our tests on 28 metals, its plasma frequencies missed the measured ones by 13% in the median and were mostly too high, most of all in the magnets Fe and FeSn, at 1.7 and 2.6 times the measured."}, "notes": ["BoltzTraP2 interpolated the bands from 404 irreducible k-points. The sums over the Fermi surface are at 300 K, without spin–orbit coupling, averaged over magnetic domains. The plasma frequency is Drude's, unscreened. All electrons are taken to have one mean free path λ, which isn't calculated. Correlations that make electrons heavier are left out.", "These are the figures of the magnetic order that is given, and can change much with that order.", "The remaining notes are on the crystal's structure and ground state.", "r²SCAN puts the magnetic metals Cr, Fe and Co too low in energy beside many of their compounds, so one that has been made can seem unstable, most of all where that element is among its competing phases.", "r²SCAN can give a metal moments that are too large, or that the real one lacks, and can choose the wrong order."], "caution": "The crystal's structure or ground state is in some doubt; see the notes after the results.", "structure": {"cell": {"a": 3.959, "c": 10.183}, "sites": [["Y", "2a", 0, 0, 0], ["Fe", "2c", 0, 0.5, 0.25], ["Ru", "2d", 0, 0.5, 0.75], ["Si", "4e", 0, 0, 0.3792]], "relaxed_in": "r²SCAN", "starting_structure": "a calculated one from the Alexandria database"}, "values": {"plasma_frequency_eV": 2.7, "rms_fermi_velocity_1e5_m_per_s": 2.98, "resistivity_times_mean_free_path_1e-16_ohm_m2": 22.5, "lowest_plasma_frequency_eV": 2.54, "highest_plasma_frequency_eV": 2.99, "resistivity_times_mean_free_path_along_best_axis_1e-16_ohm_m2": 18.7, "resistivity_times_mean_free_path_along_worst_axis_1e-16_ohm_m2": 25.1}, "ground_state": {"method": "r²SCAN", "program": "dft", "energy_above_hull_meV_per_atom": 27, "magnetic_order": "antiferromagnetic"}, "notes_on_the_results": {"notes": ["The plasma frequency is 2.54 eV in the ab plane and 2.99 along c, with a root mean square of 2.70. On their own k-mesh, these sums have 0.50 states per eV and atom at the Fermi level.", "The resistivity times λ is 25.1 × 10⁻¹⁶ Ω m² in the ab plane and 18.7 along c, with a harmonic mean of 22.5.", "The remaining notes are on the crystal's structure and ground state.", "In its magnetic order, a distortion strains the crystal by up to 0.5% and shifts atoms by up to 0.02 Å, which is averaged out in the structure that is given."]}, "run_times": {"this_property": ["r²SCAN single point with band energies, 3 runs (10 atoms, 675 k-points, spin-polarised): from 37 s (bands at 134 k-points) to 69 s (bands at 320 k-points) on 16 vCPUs, summing to 2.5 min.", "BoltzTraP2, band interpolation and Boltzmann transport, 2 runs (10 atoms, 12 bands): 4 s (134 irreducible k-points) and 5 s (404 irreducible k-points) on 4 vCPUs (AMD EPYC).", "Together these used 41 vCPU-minutes."]}}